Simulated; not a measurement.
{"formula": "PtAg6Au5", "space_group": "Immm", "property": "orbital make-up of the electronic states", "method": {"name": "r²SCAN, with Löwdin's projections of the states", "program": "our DFT code", "known_error": "In our tests on 61 crystals, our DFT code and VASP agreed within 0.05 eV on a centre and 1 point on a share nine times in ten, but another choice of orbitals often changes a share by 10 to 60% of itself, and typically moves a centre by 0.1 eV, or by 0.3 for an early metal's d and 0.7 for a metal's p."}, "notes": ["Our DFT code projects the states on free atoms' orbitals, made orthogonal by Löwdin's method, and our own script averages over energy, so counts and shares are approximate.", "A shell's centre is the mean energy of the middle 80% of its filled states, over all its element's atoms, and its marks are the means around their 10% and 90% points. Its count includes its share of the bonds, so a formally empty shell has one too.", "Energies are from the Fermi level, and states are counted down to −12 eV. A shell may have gaps between its marks, so its centre is a mean and needn't be a level. Weight in a distant band can pull a mark far out, and the centre too.", "Densities of states are of both spins, and are converged to about 5%, except beside narrow peaks and in dips. Those at the Fermi level are averaged over about 0.1 eV, so beside a steep edge they take in its tail.", "These states are calculated without spin–orbit coupling, which would split Au 5d and Pt 5d."], "caution": "Some of these results are doubtful; see the notes after them.", "values": {"filled_shells": {"Pt 5d": {"electrons_per_atom": 9.3, "centre_eV": -2.33, "lower_mark_eV": -5.2, "upper_mark_eV": -1.1}, "Ag 4d": {"electrons_per_atom": 9.9, "centre_eV": -4.56, "lower_mark_eV": -6.2, "upper_mark_eV": -2.8}, "Au 5d": {"electrons_per_atom": 9.8, "centre_eV": -4.32, "lower_mark_eV": -6.2, "upper_mark_eV": -2.5}}, "states_at_the_fermi_level_per_eV_per_atom": 0.23, "mean_states_per_eV_per_atom_in_ranges_from_the_fermi_level": {"−1.5 to 0 eV": 0.38, "−0.3 to 0 eV": 0.23, "0 to 0.3 eV": 0.23, "0 to 1.5 eV": 0.26}, "shares_at_the_fermi_level_percent": {"Au 5d": 10, "Pt 5d": 10, "Ag 4d": 10, "the rest": 71}, "states_at_the_fermi_level_per_eV_per_atom_of_its_element": {"Pt 5d": 0.27, "Ag 4d": 0.043, "Au 5d": 0.054}}, "structure": {"cell": {"a": 4.06, "b": 8.333, "c": 12.135}, "sites": [["Pt", "2a", 0, 0, 0], ["Ag", "4h", 0, 0.2523, 0.5], ["Ag", "8l", 0, 0.2486, 0.1657], ["Au", "2d", 0.5, 0, 0.5], ["Au", "4i", 0, 0, 0.3329], ["Au", "4j", 0.5, 0, 0.1645]], "relaxed_in": "r²SCAN", "starting_structure": "a calculated one from the Alexandria database"}, "ground_state": {"method": "r²SCAN", "program": "our DFT code", "energy_above_hull_meV_per_atom": 5, "magnetic_order": "none"}, "notes_on_the_results": {"notes": ["Within 1.5 eV of the Fermi level the density of states, per eV and atom and averaged over about 0.1 eV, is highest (1.00) at the lower end of that range. Within 1.5 eV of the Fermi level it is lowest (0.23) at −0.05 eV.", "The rest of the states lies in shells that aren't named, such as most elements' outer s, or in no orbital, as between the atoms. At the Fermi level it is so large that the named shells are a poor description. Most metals' empty p shells aren't projected on, so their neighbours' counts and shares take in part of that weight."]}, "run_times": {"this_property": ["Our DFT code, r²SCAN single point with density of states (12 atoms, 10×10×10 k-mesh, 18×18×18 k-mesh for the density of states): 82 s on 16 vCPUs (AMD EPYC)."]}}